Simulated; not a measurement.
{"formula": "Na2H2S", "space_group": "I4/mmm", "property": "orbital make-up of the electronic states", "method": {"name": "r²SCAN, with Löwdin's projections of the states", "program": "our DFT code", "known_error": "In our tests on 61 crystals, our DFT code and VASP agreed within 0.05 eV on a centre and 1 point on a share nine times in ten, but another choice of orbitals often changes a share by 10 to 60% of itself, and typically moves a centre by 0.1 eV, or by 0.3 for an early metal's d and 0.7 for a metal's p."}, "notes": ["Our DFT code projects the states on free atoms' orbitals, made orthogonal by Löwdin's method, and our own script averages over energy, so counts and shares are approximate.", "A shell's centre is the mean energy of the middle 80% of its filled states, over all its element's atoms, and its marks are the means around their 10% and 90% points. Its count includes its share of the bonds, so a formally empty shell has one too.", "Energies are from the valence-band top, and states are counted down to −12 eV, or −17 for S 3p. A shell may have gaps between its marks, so its centre is a mean and needn't be a level. Weight in a distant band can pull a mark far out, and the centre too.", "The shares of the highest filled and the lowest empty state are means over any states that are degenerate with them. Those within 0.3 eV can differ, since a flatter band nearby can outweigh that state.", "The remaining notes are on the crystal's structure and ground state.", "The gap in r²SCAN is typically 20 to 30% too narrow, by our tests."], "caution": "Some of these results are doubtful; see the notes after them.", "structure": {"cell": {"a": 4.764, "c": 6.423}, "sites": [["Na", "4d", 0, 0.5, 0.25], ["H", "4e", 0, 0, 0.4414], ["S", "2a", 0, 0, 0]], "relaxed_in": "r²SCAN", "starting_structure": "a calculated one from the Alexandria database"}, "values": {"filled_shells": {"H 1s": {"electrons_per_atom": 1.0, "centre_eV": -6.5, "lower_mark_eV": -6.6, "upper_mark_eV": -4.9}, "S 3p": {"electrons_per_atom": 5.4, "centre_eV": -0.46, "lower_mark_eV": -1.0, "upper_mark_eV": -0.1}}, "shares_within_0.3_eV_of_the_valence_band_top_percent": {"S 3p": 96, "H 1s": 1, "the rest": 3}, "shares_within_0.3_eV_of_the_conduction_band_bottom_percent": {"H 1s": 20, "S 3p": 2, "the rest": 78}, "shares_of_the_highest_filled_state_percent": {"S 3p": 98, "the rest": 2}, "shares_of_the_lowest_empty_state_percent": {"H 1s": 18, "the rest": 82}}, "ground_state": {"method": "r²SCAN", "program": "our DFT code", "energy_above_hull_meV_per_atom": 39, "magnetic_order": "none"}, "notes_on_the_results": {"notes": ["The rest of the states lies in shells that aren't named, such as most elements' outer s, or in no orbital, as between the atoms. At the conduction-band bottom it is so large that the named shells are a poor description. Most metals' empty p shells aren't projected on, so their neighbours' counts and shares take in part of that weight."]}, "run_times": {"this_property": ["Our DFT code, r²SCAN single point with density of states (5 atoms, 8×8×8 k-mesh, 17×17×17 k-mesh for the density of states): 18 s on 4 vCPUs (Intel Xeon)."]}}